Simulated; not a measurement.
{"subject": "Segregation of Ti to the coincidence interface of Ir(111) with Ti(0001)", "series": ["Guests at the coincidence interface of Ir(111) with Ti(0001), in which the guest changes", "Ti at the interfaces of Ir (fcc), in which the other material or the faces that meet changes"], "method": "Plane-wave PAW r²SCAN, at a cutoff of 570 eV, with no spin–orbit coupling, zero-point energy or entropy. The periodic cell has 148 sites and one guest for every 1.02 nm² of the interface, 10.9 Å from its images. Its size is fixed, and its second interface, whose atoms are held, is 13.3 Å away across the Ir. The learned potential PET-MAD proposed forms at the interface from 27 starts. r²SCAN relaxed 7 of those forms, mostly the likeliest to be lowest. The perfect crystal, in a cell of 108 sites, was searched likewise. The starts had the guest both on sites and in holes, and an atom that it replaces goes to the perfect crystal. A guest beside a vacancy wasn't tried, and a large one may lie lower there. Nor was it tried on the sites of the Ti or inside that, where it may lie lower. Relaxations ran to 0.015 eV/Å, looser than the program's default, on 4 k-points with a Gaussian smearing of 0.25 eV. Each energy is a single point on 25 k-points, at a smearing of 0.15 eV, with a search for lower electronic states, extrapolated to no smearing. In those the program solves a few k-points and interpolates to the rest, which isn't its default, and the search's trials take a coarser mesh. The other cells' meshes are about as dense. The other methods are such single points on r²SCAN's lowest structures, scaled to their own volume of Ir: PBEsol (330 eV, lengths × 0.9959) and RPBE (330 eV, lengths × 1.011). Neighbours are an element's atoms up to 1.25 times as far as its nearest. A Bader charge is left out where the program warned that the basins are ill-defined. A segregation energy is a form's energy less that of the guest's lowest form in the perfect crystal, so a negative one means that the interface binds it. Whether the guest would dissolve or precipitate isn't tested.", "known_errors": "In our tests on 6 cases at interfaces, twice the area moved the lowest segregation energy by 0.04 eV on average (8% of the mean size, and at most 0.11 eV), and the change in the work of separation by 0.07 eV on average (8% of the mean size, and at most 0.18 eV). Harder searches on other potentials found a form over 0.05 eV lower, in the bulk or at the interface, in none of 20 random cases, and on the faces in 4 of 20. None of those tests had a compound wire or SiO2. ", "lab_check": "Too few measurements could be compared to pass or fail our segregation energies at interfaces. Against the only one, a loosely measured enthalpy at Al's interface with Al₂O₃, r²SCAN bound the guest too weakly, by 57% of the measured size.", "clean_interface": {"method": "r²SCAN", "surface_cells_of_wire_and_partner": [16, 13], "angle_between_their_shortest_lattice_vectors_deg": 13.9, "wire_strain_percent": 0, "partner_principal_strains_percent": [2.7, 2.7], "wire_thickness_A": 13.3, "partner_thickness_A": 9.0, "wire_atoms_in_a_full_layer": 16, "wire_atoms_added_at_the_interface": 0, "wires_outer_layers": [{"atoms": 16, "spacing_from_the_partners_first_layer_A": 2.14}], "pairs_across_the_interface": {"Ir-Ti": {"shortest_A": 2.37, "within_3.61_A": {"pairs_per_nm2": 46.9, "mean_A": 2.82}}}, "work_of_separation_J_m2": 5.67, "work_of_parting_one_layer_within_the_wire_J_m2": 3.47, "found_by": "learned potentials' searches over translations and the number of the wire's atoms, with the lowest forms relaxed in r²SCAN. The orientation and termination were chosen, and the interface was kept sharp."}, "in_the_perfect_crystal": [{"form": "in place of Ir", "r²SCAN": {"site_without_the_guest": {"neighbours": "12 Ir at a mean 2.72 Å", "Voronoi_volume_A3": 14.2}, "guest_to_neighbours_A": {"Ir": [2.7, 2.7, 2.7, 2.7, 2.7, 2.7, 2.7, 2.71, 2.71, 2.71, 2.71, 2.71]}, "guest_Voronoi_volume_A3": 14.0, "largest_move_of_the_host_A": 0.03, "guest_Bader_charge_e": 1.62, "guest_Hirshfeld_moment_muB": 0.0}, "PBEsol": {"guest_Hirshfeld_moment_muB": 0.0}, "RPBE": {"guest_Hirshfeld_moment_muB": 0.0}}], "at_the_interface": [{"form": "in place of Ir, 3.3 Å from the plane", "such_places_per_nm2": 2.93, "r²SCAN": {"site_without_the_guest": {"neighbours": "12 Ir at a mean 2.73 Å", "Voronoi_volume_A3": 14.4}, "guest_to_neighbours_A": {"Ir": [2.69, 2.7, 2.7, 2.7, 2.71, 2.71, 2.72, 2.72, 2.74, 2.74, 2.77, 2.78]}, "guest_Voronoi_volume_A3": 14.3, "largest_move_of_the_host_A": 0.05, "guest_Bader_charge_e": 1.61, "guest_Hirshfeld_moment_muB": 0.0, "segregation_energy_eV": 0.2}, "PBEsol": {"guest_Hirshfeld_moment_muB": 0.0}, "RPBE": {"guest_Hirshfeld_moment_muB": 0.0}}, {"form": "in place of Ir, 3.3 Å from the plane", "such_places_per_nm2": 2.93, "r²SCAN": {"site_without_the_guest": {"neighbours": "12 Ir at a mean 2.74 Å", "Voronoi_volume_A3": 14.5}, "guest_to_neighbours_A": {"Ir": [2.68, 2.7, 2.7, 2.7, 2.72, 2.73, 2.73, 2.73, 2.75, 2.75, 2.77, 2.8]}, "guest_Voronoi_volume_A3": 14.4, "largest_move_of_the_host_A": 0.04, "guest_Bader_charge_e": 1.61, "guest_Hirshfeld_moment_muB": 0.0, "segregation_energy_eV": 0.22}}, {"form": "in place of Ir, 3.4 Å from the plane", "such_places_per_nm2": 2.93, "r²SCAN": {"site_without_the_guest": {"neighbours": "12 Ir at a mean 2.73 Å", "Voronoi_volume_A3": 14.3}, "guest_to_neighbours_A": {"Ir": [2.65, 2.67, 2.68, 2.7, 2.71, 2.72, 2.73, 2.73, 2.74, 2.75, 2.78, 2.79]}, "guest_Voronoi_volume_A3": 14.2, "largest_move_of_the_host_A": 0.07, "guest_Bader_charge_e": 1.61, "guest_Hirshfeld_moment_muB": 0.0, "segregation_energy_eV": 0.23}}, {"form": "in place of Ir, 3.4 Å from the plane", "such_places_per_nm2": 2.93, "r²SCAN": {"site_without_the_guest": {"neighbours": "12 Ir at a mean 2.73 Å", "Voronoi_volume_A3": 14.3}, "guest_to_neighbours_A": {"Ir": [2.68, 2.7, 2.7, 2.7, 2.7, 2.72, 2.72, 2.72, 2.73, 2.73, 2.74, 2.76]}, "guest_Voronoi_volume_A3": 14.2, "largest_move_of_the_host_A": 0.06, "guest_Bader_charge_e": 1.61, "guest_Hirshfeld_moment_muB": 0.0, "segregation_energy_eV": 0.25}}, {"form": "in place of Ir, 3.4 Å from the plane (the tightest site)", "such_places_per_nm2": 0.98, "r²SCAN": {"site_without_the_guest": {"neighbours": "12 Ir at a mean 2.71 Å", "Voronoi_volume_A3": 14.1}, "guest_to_neighbours_A": {"Ir": [2.68, 2.68, 2.68, 2.69, 2.69, 2.69, 2.7, 2.7, 2.71, 2.75, 2.75, 2.75]}, "guest_Voronoi_volume_A3": 14.0, "largest_move_of_the_host_A": 0.03, "guest_Bader_charge_e": 1.6, "guest_Hirshfeld_moment_muB": 0.0, "segregation_energy_eV": 0.27}}, {"form": "in place of Ir, 3.3 Å from the plane", "such_places_per_nm2": 2.93, "r²SCAN": {"site_without_the_guest": {"neighbours": "12 Ir at a mean 2.73 Å", "Voronoi_volume_A3": 14.4}, "guest_to_neighbours_A": {"Ir": [2.68, 2.7, 2.71, 2.72, 2.72, 2.73, 2.74, 2.74, 2.74, 2.75, 2.75, 2.77]}, "guest_Voronoi_volume_A3": 14.4, "largest_move_of_the_host_A": 0.05, "guest_Bader_charge_e": 1.61, "guest_Hirshfeld_moment_muB": 0.0, "segregation_energy_eV": 0.32}}, {"form": "in place of Ir, 1.0 Å from the plane (the roomiest site)", "such_places_per_nm2": 2.93, "r²SCAN": {"site_without_the_guest": {"neighbours": "3 Ti at a mean 2.77 Å and 9 Ir at a mean 2.75 Å", "Voronoi_volume_A3": 14.6}, "guest_to_neighbours_A": {"Ir": [2.6, 2.61, 2.64, 2.65, 2.66, 2.73, 2.75, 2.76, 2.8], "Ti": [2.73, 2.95, 3.33]}, "guest_Voronoi_volume_A3": 14.7, "largest_move_of_the_host_A": 0.16, "guest_Hirshfeld_moment_muB": 0.0, "segregation_energy_eV": 1.66}}], "lowest_form": {"segregation_energy_eV": {"r²SCAN": 0.2, "PBEsol": 0.16, "RPBE": 0.17}, "agreement": "The methods agree on the sign. In r²SCAN, PBEsol and RPBE the guest prefers the bulk. They span 0.04 eV, or 20% of the largest."}, "cohesion": {"method": "The cell is parted between its two materials by 13 Å of vacuum, with a dipole correction, and relaxed. The change in the work of separation is the guest's energy on the faces less that in its lowest form at the interface (Rice and Wang's measure), so a positive one strengthens it and a negative one embrittles it. This is ideal brittle parting, with no plasticity, and it matters only as far as the guest gathers there. r²SCAN relaxed 4 of the potential's forms on the faces. The two materials stay joined at the cell's second interface.", "lab_check": "This sort missed its lab check, of the sign of a guest's effect on adhesion. With the guest in the lowest form that counted on either face, r²SCAN (in some cases r²SCAN+rVV10) had the right sign in 12 of 13 cases where it lowers a measured adhesion, and in 6 of 11 where it raises one (3 of 11 before we found values on oxides' faces unsound, and stopped counting them). With the guest kept on the wire's face those were 9 of 13 and 9 of 11. Most of the measurements are loose, and a bare face can be far more reactive than a real one.", "doubts": ["Some of these results are doubtful; see the notes after them."], "with_the_guest_on_the_face_of_the_wire": {"form": "in place of Ir, 2.1 Å beneath the outermost plane of the face of Ir", "r²SCAN": {"site_without_the_guest": {"neighbours": "12 Ir at a mean 2.71 Å", "Voronoi_volume_A3": 14.0}, "guest_to_neighbours_A": {"Ir": [2.61, 2.61, 2.61, 2.7, 2.7, 2.7, 2.7, 2.7, 2.7, 2.76, 2.76, 2.76]}, "guest_Voronoi_volume_A3": 13.8, "largest_move_of_the_host_A": 0.03, "guest_Bader_charge_e": 1.62, "guest_Hirshfeld_moment_muB": 0.0, "change_in_work_function_eV": -0.06, "segregation_energy_eV": -0.29}, "PBEsol": {"guest_Hirshfeld_moment_muB": 0.0}, "RPBE": {"guest_Hirshfeld_moment_muB": 0.0}, "change_in_work_of_separation_eV_per_guest": {"r²SCAN": -0.5, "PBEsol": -0.41, "RPBE": -0.43}}, "with_the_guest_on_the_face_of_the_other_material": {"form": "added, 1.8 Å beyond the outermost plane of the face of Ti", "r²SCAN": {"guest_to_neighbours_A": {"Ti": [2.33]}, "largest_move_of_the_host_A": 0.46, "guest_Hirshfeld_moment_muB": 1.58, "change_in_work_function_eV": -0.4}, "PBEsol": {"guest_Hirshfeld_moment_muB": 1.44}, "RPBE": {"guest_Hirshfeld_moment_muB": 1.57}}, "notes_on_the_results": {"doubts": ["In r²SCAN, PBEsol and RPBE, on the faces, the cell without the guest is magnetic, and the guest can change its moments.", "The clean Ir parts more easily within itself, so this isn't where the joint would break, and its own atoms may also gain by staying on the other face."]}}, "structure": {"about": "The lowest form at the interface, relaxed in r²SCAN, in Å, from the guest outwards. The interface is normal to z.", "cell": [[10.875, 0.0, 0.0], [-5.437, 9.418, 0.0], [-5.437, 3.139, 22.324]], "atoms": "Ti 0.00 0.00 0.00; Ir 2.69 0.01 -0.05; Ir 1.31 2.35 -0.05; Ir -1.34 -2.34 -0.08; Ir -1.37 2.33 -0.05; Ir -2.71 -0.02 -0.05; Ir -1.30 -0.82 2.24; Ir 1.33 0.78 -2.24; Ir 1.38 -2.34 -0.08; Ir -0.01 -1.55 -2.25; Ir -1.37 0.77 -2.25; Ir -0.02 1.58 2.28; Ir 1.42 -0.81 2.25; Ir 0.06 -3.16 2.11; Ir -0.03 3.13 -2.26; Ir -2.76 1.49 2.25; Ir 2.71 -1.56 -2.27; Ir 2.68 1.65 2.25; Ir -2.73 -1.57 -2.27; Ti 0.27 -0.09 4.35; Ir -2.71 -3.07 2.21; Ir 4.02 2.37 -0.07; Ir -0.04 4.69 -0.04; Ir -1.45 3.86 2.25; Ir -4.10 2.31 -0.07; Ir 4.07 -2.37 -0.04; Ir 4.05 0.79 -2.27; Ir -0.02 -4.71 -0.10; Ir 2.68 3.14 -2.27; Ir -2.74 3.11 -2.27; Ir 4.08 -0.82 2.26; Ir 1.34 -3.93 -2.28; Ir 1.34 -0.79 -4.48; Ir -1.38 -3.92 -2.28; Ir -0.02 1.56 -4.47; Ir -4.09 0.77 -2.27; Ir -1.37 -0.77 -4.48; Ir 1.30 3.99 2.26; Ir -4.13 -0.79 2.26; Ir 2.74 -3.21 2.22; Ti -2.61 -0.78 4.36; Ti -1.61 2.17 4.39; Ti 1.30 2.65 4.39; Ti -0.67 -3.00 4.37; Ir 5.40 0.00 -0.04; Ir -2.75 4.66 -0.07; Ti 2.38 -2.18 4.38; Ir 2.69 1.57 -4.50; Ir -0.02 -3.15 -4.49; Ir -2.76 1.57 -4.50; Ti 3.35 0.49 4.35; Ir -4.16 3.86 2.12; Ir 5.42 -1.57 -2.27; Ir 4.05 -3.93 -2.26; Ir 4.05 -0.79 -4.48; Ir 1.34 3.92 -4.48; Ir -1.37 3.91 -4.48; Ir -2.73 -3.12 -4.48; Ir 2.71 -3.15 -4.48; Ir -4.10 -0.78 -4.48; Ir -5.54 1.55 2.20; Ti -4.45 1.39 4.36; Ir 5.43 -3.11 2.23; Ti -0.75 5.00 4.34; Ir -5.46 3.13 -2.27; Ir 0.00 0.00 -6.70; Ti -1.31 0.38 6.62; Ti -3.38 -3.93 4.36; Ti 1.66 1.02 6.62; Ti 0.78 -1.84 6.62; Ti 5.44 -1.58 4.41; Ir 6.79 -2.34 -0.04; Ti -3.63 4.42 4.37; Ir -1.37 -2.32 -6.68; Ir -4.10 3.91 -4.47; Ir 1.37 -2.38 -6.68; Ir 2.70 -0.02 -6.71; Ir -1.39 2.33 -6.71; Ir 1.33 2.37 -6.71; Ir -5.48 1.56 -4.48; Ir -2.76 0.00 -6.70; Ti -0.38 3.29 6.63; Ti -2.16 -2.49 6.65; Ir 5.42 -3.14 -4.48; Ti 3.75 -1.13 6.68; Ti -3.37 2.58 6.62; Ti -4.23 -0.33 6.68; Ir 4.01 2.34 -6.68; Ir -0.02 -4.71 -6.64; Ir 6.77 -3.92 -2.26; Ir 4.08 -2.37 -6.70; Ir -4.14 2.34 -6.68; Ir -6.84 4.01 2.12; Ti -6.61 3.27 4.37; Ir 5.40 -0.02 -6.70; Ir 2.73 -4.74 -6.68; Ti -2.46 5.45 6.66; Ti 0.35 -0.15 8.95; Ir -6.83 3.92 -4.47; Ir 0.06 -1.56 -8.96; Ir 1.32 0.81 -9.00; Ir -1.35 0.79 -9.00; Ti -6.30 1.74 6.65; Ti -1.70 2.10 8.95; Ti -2.57 -0.83 8.95; Ir 8.10 -4.69 -0.07; Ti -0.48 -3.03 8.90; Ti 1.29 2.75 8.95; Ti 5.88 -3.25 6.68; Ir -2.70 -1.50 -9.00; Ir -0.03 3.10 -9.00; Ti 2.42 -2.32 8.92; Ir 2.71 -1.67 -9.00; Ti 3.33 0.55 8.95; Ti -5.45 4.71 6.59; Ir -1.31 -3.86 -8.88; Ir 6.78 -2.34 -6.70; Ir 5.43 -4.70 -6.70; Ir 1.36 -4.02 -8.88; Ir -2.77 3.06 -8.96; Ir 3.98 0.78 -9.00; Ir 2.65 3.21 -8.96; Ir -4.19 0.82 -9.00; Ti -4.61 1.40 8.92; Ti -0.81 4.98 8.95; Ti -3.77 4.26 8.90; Ti -5.45 -1.58 9.00; Ir 5.42 -1.57 -9.02; Ir 4.10 -3.99 -9.00; Ir -5.55 3.16 -8.88; Ti -1.03 -1.40 -11.11; Ti -0.02 1.57 -11.16; Ti 2.08 -0.49 -11.09; Ti -8.33 3.97 6.62; Ti -2.85 0.78 -11.09; Ir 8.14 -4.67 -6.68; Ti 1.15 -3.27 -11.11; Ti -6.68 3.47 8.90; Ti 3.05 2.18 -11.11; Ir 6.85 -3.87 -9.00; Ti 4.11 -2.65 -11.12; Ti 5.13 0.10 -11.12; Ti -4.80 2.98 -11.11; Ti 3.34 -5.50 -11.11; Ti 7.00 -2.16 -11.12; Ti 6.15 -5.00 -11.09; Ti -8.75 5.63 8.92; Ti 9.02 -4.42 -11.11"}, "run_times": ["relaxations with the learned potential PET-MAD, which propose the guest's sites, 3 runs (108 to 148 atoms): 140 to 357 s each on 16 vCPUs (AMD EPYC, Intel Xeon).", "r²SCAN relaxation, 4 runs (108 to 109 atoms): 135 to 568 s each on 8 vCPUs (AMD EPYC).", "r²SCAN single point, with a search for lower electronic states, in the DFT code, 7 runs (108 to 148 atoms): 302 to 2,717 s each on 16 vCPUs (AMD EPYC, Intel Xeon, Intel Xeon 6975P-C).", "r²SCAN single point, with a search for lower electronic states, in the DFT code, 3 runs (108 to 148 atoms): 42 to 123 s each on one H200.", "PBEsol stresses of the perfect crystal, for its lattice, in the DFT code (1 atoms): 5 s on 16 vCPUs (AMD EPYC).", "PBEsol single point, with a search for lower electronic states, in the DFT code, 2 runs (108 atoms): 139 to 231 s each on 8 vCPUs (AMD EPYC).", "RPBE stresses of the perfect crystal, for its lattice, in the DFT code (1 atoms): 5 s on 16 vCPUs (AMD EPYC).", "RPBE single point, with a search for lower electronic states, in the DFT code, 2 runs (108 atoms): 145 to 253 s each on 8 vCPUs (AMD EPYC).", "r²SCAN relaxation, 2 runs (148 atoms): 15 to 32 s each on one H200.", "r²SCAN relaxation, 8 runs (148 atoms): 242 to 598 s each on 16 vCPUs (AMD EPYC, Intel Xeon, Intel Xeon 6975P-C).", "r²SCAN single point, with a search for lower electronic states, in the DFT code, in which at least one calculation stopped for want of memory: 266 s on 16 vCPUs (Intel Xeon Platinum 8488C).", "r²SCAN single point, with a search for lower electronic states, in the DFT code, 4 runs (148 to 149 atoms): 102 to 330 s each on one H100.", "PBEsol single point, with a search for lower electronic states, in the DFT code, 3 runs (148 to 149 atoms): 31 to 119 s each on one H100.", "PBEsol single point, with a search for lower electronic states, in the DFT code, 2 runs (148 atoms): 33 to 44 s each on one H200.", "RPBE single point, with a search for lower electronic states, in the DFT code, 3 runs (148 to 149 atoms): 31 to 109 s each on one H100.", "RPBE single point, with a search for lower electronic states, in the DFT code, 2 runs (148 atoms): 31 to 49 s each on one H200.", "r²SCAN relaxation, 3 runs (148 to 149 atoms): 804 to 2,532 s each on 32 vCPUs (Intel Xeon 6975P-C).", "r²SCAN relaxation, 5 runs (148 to 149 atoms): 31 to 88 s each on one H100."]}